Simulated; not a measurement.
{"formula": "TiRhBi", "space_group": "F-43m", "property": "lattice thermal conductivity", "of": {"temperature_K": 600}, "method": {"name": "the phonons' Boltzmann equation with three-phonon, four-phonon and isotope scattering, and wave-like tunnelling between branches, on forces from r²SCAN", "program": "The DFT code, phono3py 4.13 and FourPhonon 1.3, with our own scripts for the force constants", "known_error": "In our test of r²SCAN near 300 K on 44 crystals that are bonded in three dimensions, it lay typically 13% above single crystals' measured values and 50% above polycrystals', and one in ten was off by a factor of 2."}, "notes": ["The crystal is taken as perfectly ordered, and any mixing of its elements on one kind of site, as in a solid solution, would usually lower the conductivity, and greatly if their masses differ widely.", "The conductivity is a mean over directions, for the perfect lattice as it is at 0 K, whether or not that survives to this temperature.", "The force constants were fitted to the forces in 78 randomly displaced supercells, with Born charges found by perturbation theory with r²SCAN.", "The strongest bonds set the cubic forces' share, which says little of a loosely held atom.", "The carriers' medians are weighted by the heat that each mode carries, and that of the free path needn't be the product of the other two. These medians follow whichever modes still carry the heat, so more scattering can raise them.", "Branches are counted from the lowest at each wavevector.", "The phonons' mesh has 4,913 wavevectors, and a listed mode's share of the heat is that of all its equivalent wavevectors together. The modes nearest Γ also stand for the longer waves that the mesh misses, so their shares, and those of the lowest frequencies, depend on the mesh. The four-phonon rates are sampled at random, so the lifetime and share of a mode that is scattered mostly that way can be far off.", "Tunnelling between branches is in the conductivity, and is left out of the shares of the heat and of the medians.", "The grains' walls are taken to scatter every phonon.", "Wavevectors q are in the reciprocal axes of the conventional cell.", "The vibrations are calculated without spin–orbit coupling, which can shift them with such heavy atoms."], "caution": "The crystal's structure or ground state is in some doubt; see the notes after the results.", "values": {"conductivity_W_per_m_K": 5.5, "isotopically_pure_conductivity_W_per_m_K": 5.6, "conductivity_in_100_nm_grains_W_per_m_K": 3.6, "frequency_below_which_heat_is_carried_in_100_nm_grains_cm-1": {"50%": 63, "90%": 109}, "percent_of_heat_by_the_lowest_three_branches_in_100_nm_grains": 91, "lattice_thermal_diffusivity_mm2_per_s": 2.7, "isochoric_heat_capacity_MJ_per_m3_K": 2.03, "heat_carriers": {"median_free_path_nm": 38, "median_speed_km_per_s": 2.1, "median_lifetime_ps": 16, "percent_of_heat_capacity_that_carries_half_the_heat": 1.3}, "frequency_below_which_heat_is_carried_cm-1": {"50%": 56, "90%": 94}, "percent_of_heat_by_frequency_cm-1": {"0 to 20": 13, "20 to 40": 21, "40 to 60": 23, "60 to 80": 24, "80 to 100": 10, "100 to 120": 3, "120 to 140": 0, "140 to 160": 0, "160 to 180": 2, "over 180": 4}, "percent_of_heat_by_branch": {"1": 24, "2": 33, "3": 37, "4": 1, "5": 0, "6": 1, "7 to 9": 3}, "modes_that_carry_the_most_heat": [{"branch": 3, "at": "q = (1/17, 1/17, 1/17)", "equivalent_wavevectors": 8, "frequency_cm-1": 25, "speed_km_per_s": 4.5, "lifetime_ps": 100, "percent_of_heat": 7.3}, {"branch": 1, "at": "q = (1/17, 1/17, 1/17)", "equivalent_wavevectors": 8, "frequency_cm-1": 12, "speed_km_per_s": 2.1, "lifetime_ps": 180, "percent_of_heat": 3.1}, {"branch": 2, "at": "q = (1/17, 1/17, 1/17)", "equivalent_wavevectors": 8, "frequency_cm-1": 12, "speed_km_per_s": 2.1, "lifetime_ps": 180, "percent_of_heat": 3.1}, {"branch": 3, "at": "q = (4/17, 2/17, 0)", "equivalent_wavevectors": 24, "frequency_cm-1": 60, "speed_km_per_s": 3.9, "lifetime_ps": 22, "percent_of_heat": 2.3}, {"branch": 3, "at": "q = (3/17, 1/17, 1/17)", "equivalent_wavevectors": 24, "frequency_cm-1": 46, "speed_km_per_s": 4.2, "lifetime_ps": 16, "percent_of_heat": 2.3}, {"branch": 3, "at": "q = (5/17, 3/17, 1/17)", "equivalent_wavevectors": 48, "frequency_cm-1": 77, "speed_km_per_s": 3.3, "lifetime_ps": 15, "percent_of_heat": 2.3}, {"branch": 2, "at": "q = (2/17, 2/17, 0)", "equivalent_wavevectors": 12, "frequency_cm-1": 20, "speed_km_per_s": 2.2, "lifetime_ps": 97, "percent_of_heat": 2.0}, {"branch": 3, "at": "q = (4/17, 2/17, 2/17)", "equivalent_wavevectors": 24, "frequency_cm-1": 66, "speed_km_per_s": 3.7, "lifetime_ps": 20, "percent_of_heat": 1.9}], "heat_capacity_weighted_anharmonic_linewidth_percent_of_frequency": 1.5, "cubic_forces_at_classical_thermal_displacements_percent_of_harmonic": 22, "four_phonon_percent_of_heat_carrying_phonons_scattering": 16, "tunnelling_percent_of_conductivity": 1}, "structure": {"cell": {"a": 6.231}, "sites": [["Ti", "4a", 0, 0, 0], ["Rh", "4c", 0.25, 0.25, 0.25], ["Bi", "4b", 0.5, 0.5, 0.5]], "relaxed_in": "r²SCAN", "starting_structure": "a calculated one from the Open Quantum Materials Database"}, "ground_state": {"method": "r²SCAN", "program": "dft", "energy_above_hull_meV_per_atom": 0, "magnetic_order": "none"}, "notes_on_the_results": {"notes": ["The conductivity would be 21% higher without four-phonon scattering, and 3% lower in the relaxation-time approximation.", "Our own correction for the longest sound waves, which phono3py's mesh samples poorly, gives 9% of the conductivity.", "By the fitted force constants, the lowest optical mode at Γ is 179 cm⁻¹, with 41% of its kinetic energy on Bi, 31% on Rh and 28% on Ti; and the lowest mode of the waves that double the cell, at X, is 63 cm⁻¹, moving the atoms mostly across the wavevector, with 67% of its kinetic energy on Bi and 28% on Rh. A mode can be low because its atoms are heavy, so these shares needn't show which atom is held most loosely.", "A separate calculation of its harmonic spectrum, by frozen waves, found no imaginary mode at its own wavevectors.", "The remaining notes are on the crystal's structure and ground state.", "Spin–orbit coupling narrows the gap in r²SCAN little, if at all. In our tests on such compounds of Pb, Bi or Po, that gap was typically 20 to 30% narrower than HSE06's, which may itself be too wide."]}, "run_times": {"this_property": ["Drawing of randomly displaced supercells: 1 s on 4 vCPUs (Intel Xeon).", "r²SCAN single point, 74 runs: from 14 s (18 atoms, 18 k-points) to 34 s (24 atoms, 24 k-points) on 4 vCPUs (AMD EPYC), summing to 29 min.", "r²SCAN single point, 8 runs (30 atoms): from 10 s (16 k-points) to 17 s (36 k-points) on 16 vCPUs (AMD EPYC), summing to 1.8 min.", "r²SCAN DFPT permittivity and Born charges with their ground state (3 atoms, 6×6×6 k-mesh, further k-points of its own for the field's response): 9 s on 4 vCPUs (AMD EPYC).", "phono3py and FourPhonon, phonon Boltzmann transport with three-phonon scattering and randomly sampled four-phonon processes, after a fit of force constants to given forces (3 atoms, 4,913 three-phonon q-points): 3.8 min on 16 vCPUs (AMD EPYC).", "Together these used 3.4 vCPU-hours."]}}